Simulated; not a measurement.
{"formula": "V3Fe", "space_group": "Pm-3n", "property": "magnetic ground state among collinear orders", "method": {"name": "r²SCAN", "program": "dft", "known_error": "On metals of V to Ni other than oxides and halides in our tests, it told rightly whether a magnet has a net moment or is an antiferromagnet in 82 of 96, made strong magnets' net moments 14% too large on average, and gave moments to 13 of 22 that have no magnetic order."}, "notes": ["The moments are spins alone, and a site's is that within a sphere whose radius is about 0.4 of its atom's shortest bond.", "A real form can lie above another if it is made at high pressure or temperature. DFT can also misrank two forms, as r²SCAN puts rutile above anatase, and hcp Co above bcc.", "r²SCAN puts the magnetic metals Cr, Fe and Co too low in energy beside many of their compounds, so one that has been made can seem unstable, most of all where that element is among its competing phases.", "r²SCAN can give a metal moments that are too large, or that the real one lacks, and can choose the wrong order."], "caution": "Some of these results are doubtful; see the notes after them.", "values": {"magnetic_order": "antiferromagnetic", "kind_of_order_is_decided_in_this_method": true, "net_moment_μB_per_formula_unit": 0.0, "site_moments_μB": {"Fe": [1.62, -1.62]}, "list_of_orders": [{"order": "the ground state's order (spins opposed in half of the Fe–Fe pairs at 4.01 Å and all at 4.64 Å)", "energy_meV_per_magnetic_atom": -25}, {"order": "parallel spins on Fe", "energy_meV_per_magnetic_atom": 0}, {"order": "spins opposed in half of the Fe–Fe pairs at 4.01 Å and 2/3 at 4.64 Å", "energy_meV_per_magnetic_atom": 3.6}, {"order": "no moments", "energy_meV_per_magnetic_atom": 22}]}, "structure": {"cell": {"a": 4.64}, "sites": [["V", "6c", 0.25, 0, 0.5], ["Fe", "2a", 0, 0, 0]], "relaxed_in": "r²SCAN", "starting_structure": "a calculated one from the Materials Project"}, "ground_state": {"method": "r²SCAN", "program": "dft", "energy_above_hull_meV_per_atom": 13}, "notes_on_the_results": {"notes": ["By their coarse meshes of k-points, the list's energies can be several meV off.", "The crystal lies 13 meV per atom above another structure of this formula, one built by analogy with a form of Mn₃Fe, in space group P4/mmm.", "Spins are opposed in half of the Fe–Fe pairs at 4.02 Å and in all at 4.64 Å. The spins form (111) layers 1.3 Å apart, two up and two down.", "This is the lowest state found from 25 collinear starts. The list's distances and energies, per Fe, are from rougher runs with fewer k-points, on the structure relaxed from parallel spins. With the two compared states relaxed and with the full k-points, this state lies 24 meV per Fe below the state whose large Fe spins are parallel."]}}